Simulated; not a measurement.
{"formula": "CsSnSbF6", "space_group": "P3", "property": "electric field gradients and quadrupole couplings", "method": {"name": "r²SCAN", "program": "dft", "known_error": "In our tests on 74 crystals, 83 quadrupole couplings of various elements lay typically 10% from the measured ones, and within 25% four times in five, though small ones can be far off."}, "notes": ["The gradients are for atoms at rest. Vzz is the tensor's principal value of largest size. A coupling is the size of eQVzz/h, for the isotope's tabulated quadrupole moment Q (Stone, IAEA, INDC(NDS)-0833, 2021). A site's number counts its element's sites in the structure's order.", "Spin–orbit coupling is left out, which can move the gradients at and beside Sn and Sb. In our tests it moved some heavy elements' by next to nothing, and Bi's in Bi₂Se₃ by over half.", "The remaining notes are on the crystal's structure and ground state.", "The gap of a halide in r²SCAN is typically 25 to 35% too narrow, by our tests."], "structure": {"cell": {"a": 6.679, "c": 4.792}, "sites": [["Cs", "1a", 0, 0, 0], ["Sn", "1b", "1/3", "2/3", 0.4701], ["Sb", "1c", "2/3", "1/3", 0.6379], ["F", "3d", 0.0747, 0.4389, 0.7385], ["F", "3d", 0.408, 0.2702, 0.3865]], "relaxed_in": "r²SCAN", "starting_structure": "a calculated one from the Alexandria database"}, "values": {"sites": {"Cs": {"Vzz_1e21_V_per_m2": 3.69, "asymmetry": 0.0, "isotope": "133Cs", "quadrupole_coupling_size_MHz": 0.306, "highest_NQR_line_MHz": 0.066}, "Sn": {"Vzz_1e21_V_per_m2": -25.2, "asymmetry": 0.0}, "Sb": {"Vzz_1e21_V_per_m2": -35.4, "asymmetry": 0.0, "Vzz_axis": "along c", "isotope": "121Sb", "quadrupole_coupling_size_MHz": 465, "highest_NQR_line_MHz": 139}, "F1": {"Vzz_1e21_V_per_m2": 7.37, "asymmetry": 0.38}, "F2": {"Vzz_1e21_V_per_m2": 11.5, "asymmetry": 0.08}}}, "ground_state": {"method": "r²SCAN", "program": "dft", "energy_above_hull_meV_per_atom": 29, "magnetic_order": "none"}, "notes_on_the_results": {"notes": ["By Löwdin's projections, Sb's p orbital along the axis of Vzz holds 0.67 electrons, and the two across it 0.43 each on average. These counts move charge from anions to cations, so they compare only between sites with like neighbours, and to about 0.03 electron. In our tests such counts followed large changes of a gradient, but not always those of about 10%."]}, "run_times": {"this_property": ["r²SCAN single point with electric field gradients (9 atoms, 243 k-points): 13 s on 4 vCPUs (Intel Xeon).", "r²SCAN single point (9 atoms, 243 k-points): 17 s on 4 vCPUs (Intel Xeon).", "Together these used 2.0 vCPU-minutes."]}}